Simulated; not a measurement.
{"formula": "La2YbSe4", "space_group": "I-42d", "property": "orbital make-up of the electronic states", "method": {"name": "r²SCAN+rVV10, with Löwdin's projections of the states", "program": "our DFT code", "known_error": "In our tests on 61 crystals, our DFT code and VASP agreed within 0.05 eV on a centre and 1 point on a share nine times in ten, but another choice of orbitals often changes a share by 10 to 60% of itself, and typically moves a centre by 0.1 eV, or by 0.3 for an early metal's d and 0.7 for a metal's p."}, "notes": ["Our DFT code projects the states on free atoms' orbitals, made orthogonal by Löwdin's method, and our own script averages over energy, so counts and shares are approximate.", "A shell's centre is the mean energy of the middle 80% of its filled states, over all its element's atoms, and its marks are the means around their 10% and 90% points. Its count includes its share of the bonds, so a formally empty shell has one too.", "The shares of the highest filled and the lowest empty state are means over any states that are degenerate with them. Those within 0.3 eV can differ, since a flatter band nearby can outweigh that state.", "The rest of the states lies in shells that aren't named, such as most elements' outer s, or in no orbital, as between the atoms. Most metals' empty p shells aren't projected on, so their neighbours' counts and shares take in part of that weight.", "The d shells of La and Yb are wide enough to take in part of the neighbours' states, so their weight in the filled states can be too high.", "The f shell of La is empty in the free atom, so its count is mixed in from other states, and its weight in the filled states depends much on the projection.", "r²SCAN puts the empty f levels of La too low, so their share of the lowest empty states can be too high.", "These states are calculated without spin–orbit coupling, which would split Se 4p and Yb 4f, and could mix or swap the make-up of the band edges.", "The remaining notes are on the crystal's structure and ground state.", "r²SCAN binds trivalent Yb too weakly, by about 0.6 eV for each Yb atom beyond its usual error, and divalent YbCl₂ by 0.4, in our tests against measurement.", "r²SCAN puts ytterbium's filled 4f states too high, so the real gap may be much wider than r²SCAN's.", "The ground state's two gaps alone don't show whether spin–orbit coupling has inverted the bands.", "With spin–orbit coupling a gap in r²SCAN+rVV10 is usually too narrow, unless the bands are inverted, so it needn't be nearer the real one than the gap without."], "values": {"filled_shells": {"La 5d": {"electrons_per_atom": 1.8, "centre_eV": null, "lower_mark_eV": null, "upper_mark_eV": -2.4}, "La 4f": {"electrons_per_atom": 0.2, "centre_eV": -2.94, "lower_mark_eV": -4.5, "upper_mark_eV": -1.2}, "Yb 5d": {"electrons_per_atom": 1.5, "centre_eV": null, "lower_mark_eV": null, "upper_mark_eV": -2.6}, "Yb 4f": {"electrons_per_atom": 13.8, "centre_eV": -0.07, "lower_mark_eV": -0.1, "upper_mark_eV": 0.0}, "Se 4p": {"electrons_per_atom": 4.5, "centre_eV": -3.72, "lower_mark_eV": -5.2, "upper_mark_eV": -2.4}}, "shares_within_0.3_eV_of_the_valence_band_top_percent": {"Yb 4f": 98, "La 5d": 1}, "shares_within_0.3_eV_of_the_conduction_band_bottom_percent": {"La 5d": 58, "La 4f": 18, "Yb 5d": 9, "Se 4p": 5, "Yb 4f": 4, "the rest": 6}, "shares_of_the_highest_filled_state_percent": {"Yb 4f": 96, "Se 4p": 2}, "shares_of_the_lowest_empty_state_percent": {"La 5d": 60, "Yb 4f": 16, "Yb 5d": 8, "La 4f": 7, "Se 4p": 4, "the rest": 5}}, "structure": {"cell": {"a": 8.94, "c": 9.02}, "sites": [["La", "8d", 0.373, 0.25, 0.125], ["Yb", "4a", 0, 0, 0], ["Se", "16e", 0.0725, 0.1806, 0.2998]], "relaxed_in": "r²SCAN+rVV10", "starting_structure": "a guess, made by putting other elements into another crystal's structure, and relaxing or resizing it with learned potentials"}, "ground_state": {"method": "r²SCAN+rVV10", "program": "our DFT code", "energy_above_hull_meV_per_atom": 2, "magnetic_order": "none"}, "notes_on_the_results": {"notes": ["Part of La 5d lies far down, among the s bands, which pull its lower mark down to −11.7 eV, and can pull its centre too, which comes out at −4.52 eV, so neither is given as a value.", "Part of Yb 5d lies far down, among the s bands, which pull its lower mark down to −13.7 eV, and can pull its centre too, which comes out at −5.93 eV, so neither is given as a value.", "Energies are from the valence-band top, and states are counted down to −12 eV, or −17 for La 5d, Yb 5d and Se 4p. A shell may have gaps between its marks, so its centre is a mean and needn't be a level. Weight in a distant band can pull a mark far out, and the centre too."]}, "run_times": {"this_property": ["Our DFT code, r²SCAN+rVV10 single point with density of states (14 atoms, 5×5×5 k-mesh, 9×9×9 k-mesh for the density of states): 85 s on 16 vCPUs (Intel Xeon)."]}}